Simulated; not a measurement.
{"material": "amorphous Si₅₄Al₂₆La₁₄B₆ oxynitride with 45% N", "nominal_atomic_percent": {"Al": 10.63, "B": 2.45, "La": 5.73, "N": 26.59, "O": 32.5, "Si": 22.09}, "how_its_cells_were_made": "The learned potential PET-MAD-S 1.6 cooled 6 melts of about 101 atoms (starting temperature 4000 to 4300 K) at 110 to 120 K/ps, with its pressure corrected to DFT's, to 45% of their starting temperature, and then to 300 K in a few ps. VASP, in r²SCAN+rVV10 without spin, then relaxed each glass's atoms and volume at 0 K. Springs kept the hot anions from pairing. So fast a quench leaves more disorder than a real glass has, and the composition may really crystallise or unmix.", "cell": "Number 2 of 6. One cell's values scatter about the glass's.", "atoms_in_the_cell": {"Al": 11, "B": 3, "La": 5, "N": 27, "O": 32, "Si": 22}, "structure": {"method": "A learned potential's quench, last relaxed in r²SCAN+rVV10 by our DFT code.", "cubic_cell_side_angstrom": 10.79, "positions_angstrom": {"Al": [[0.09, 7.33, 2.06], [8.08, 5.81, 9.97], [3.29, 10.2, 2.44], [6.35, 7.95, 6.19], [9.44, 7.37, 7.51], [0.52, 1.88, 7.19], [9.15, 4.99, 1.38], [4.48, 0.08, 4.8], [3.88, 4.61, 9.36], [6.42, 4.11, 3.09], [1.37, 3.01, 4.81]], "B": [[1.96, 0.95, 8.7], [8.28, 10.6, 9.27], [4.93, 1.58, 2.14]], "La": [[8.28, 5.28, 5.43], [5.42, 10.56, 8.11], [0.04, 0.39, 0.21], [2.48, 8.17, 10.63], [1.94, 5.96, 7.07]], "N": [[6.46, 10.24, 1.2], [6.36, 7.68, 2.42], [7.93, 5.24, 2.84], [2.88, 9.77, 4.18], [8.51, 1.29, 9.1], [8.55, 4.12, 10.64], [9.86, 0.9, 6.69], [5.93, 2.64, 2.14], [2.15, 1.76, 9.94], [7.13, 1.21, 6.56], [4.34, 1.59, 0.81], [10.28, 5.74, 7.17], [10.78, 9.91, 4.55], [5.01, 5.24, 2.83], [10.26, 8.94, 7.18], [9.3, 7.79, 3.13], [4.56, 1.66, 5.93], [8.41, 9.78, 5.06], [0.08, 5.52, 1.74], [8.57, 3.48, 7.19], [2.3, 1.58, 7.47], [8.77, 9.87, 10.49], [0.1, 8.39, 0.48], [8.45, 6.87, 0.72], [1.1, 10.6, 8.91], [5.69, 9.67, 5.69], [0.14, 3.11, 8.64]], "O": [[6.42, 0.93, 4.28], [3.79, 10.41, 9.78], [5.54, 8.07, 10.43], [9.1, 7.23, 9.25], [8.43, 1.49, 0.84], [2.65, 4.17, 1.97], [3.99, 7.48, 3.86], [1.61, 7.95, 2.73], [4.03, 6.32, 8.97], [2.25, 10.74, 1.15], [4.3, 0.75, 3.07], [4.65, 4.26, 0.2], [1.87, 7.27, 5.32], [3.4, 6.44, 0.88], [0.63, 3.15, 0.65], [2.16, 4.57, 9.66], [0.25, 3.37, 6.14], [5.51, 8.03, 7.77], [6.57, 5.93, 9.16], [1.76, 8.0, 8.32], [1.63, 1.29, 4.77], [0.63, 3.42, 3.33], [9.09, 10.41, 2.36], [4.15, 9.01, 1.56], [6.55, 3.56, 4.83], [4.17, 3.6, 7.96], [6.44, 2.54, 10.08], [6.14, 6.66, 4.94], [1.83, 9.97, 6.46], [7.57, 9.93, 8.35], [2.75, 3.71, 5.73], [7.93, 7.27, 6.61]], "Si": [[5.72, 8.76, 1.18], [7.94, 6.98, 2.37], [2.5, 8.02, 4.07], [7.04, 10.65, 5.39], [1.52, 10.5, 4.95], [9.39, 9.41, 3.66], [3.45, 2.66, 6.8], [8.1, 2.49, 10.31], [3.19, 0.74, 10.78], [5.44, 2.82, 0.52], [9.81, 10.12, 6.04], [10.12, 4.08, 7.48], [9.35, 8.15, 10.64], [1.25, 3.25, 9.9], [1.03, 9.34, 7.75], [6.15, 2.12, 5.45], [3.89, 5.13, 1.59], [1.01, 4.16, 1.95], [5.35, 6.77, 3.49], [8.53, 1.78, 7.38], [5.47, 7.09, 9.11], [8.01, 10.67, 1.13]]}}, "density": {"method": "The volume that VASP's r²SCAN+rVV10 gave after the learned potential's quench.", "known_error": "It was 4% from the measured density (root mean square) in 45 oxide glasses and dense films.", "g_per_cm3": 3.35}, "thermal_conductivity": {"method": "Calculated by the harmonic theory of Allen and Feldman, in r²SCAN+rVV10 without spin, by our plane-wave PAW DFT code. That relaxed the cell's atoms again at its volume, to 0.003 eV/Å, and found its force constants by perturbation theory, at 500 eV and Γ. They were interpolated to 4×4×4 wavevectors, with the long-ranged forces of the Born charges. A mode's diffusivity sums its couplings to the others by the heat flux, and we gave that sum's delta function a Gaussian's standard deviation of 1.6 meV, which is four spacings of the lower half of the modes. The modes have Bose–Einstein statistics, and the structure is frozen at every temperature. Anharmonicity, the long free paths of sound waves, any electrons' heat and a film's interfaces are left out.", "known_error": "It usually reads low, and it failed its check on films. For about 55 bulk oxide glasses at room temperature, it gave a median 0.8 of the measured value, and 0.65 to 1.1 for eight in ten. About a quarter of those were measured as diffusivities, which we multiplied by our own heat capacities. For 19 oxide and nitride films the median was 0.8 too, but that range was 0.5 to 1.6, and it predicted the changes between one laboratory's films no better than assuming none. In–Zn and In–Ga–Zn oxides read 0.45 to 0.75, and no oxide of Hf or Zr could be checked. Other temperatures are nearly unchecked, and the cold values can be much lower still, as Si₃N₄'s was at 100 K.", "at_300_k_w_per_m_k": 0.997, "along_x_y_and_z_at_300_k_w_per_m_k": [0.952, 1.0, 1.04], "by_temperature_w_per_m_k": {"100 K": 0.404, "150 K": 0.624, "200 K": 0.789, "250 K": 0.909, "300 K": 0.997, "400 K": 1.11, "500 K": 1.19, "600 K": 1.23}}, "dielectric_response": {"method": "Perturbation theory in r²SCAN+rVV10 by our DFT code, on a shifted 2×2×2 mesh, with the ions' part from the harmonic modes at Γ. One soft mode can dominate that part in a cell.", "known_error": "These weren't themselves checked against measurements. In 356 oxide cells both constants were a median 2% above those of a method in VASP, whose static constant erred by about 25% against measured oxides. That one was 1.6 to 1.8 times too high for five of nine films with much La or Zr, and only 0.4 to 0.6 of the four highest measured constants, those of Nb₂O₅, SrTa₂O₆, LaLuO₃ and a bismuth borate.", "electronic_dielectric_constant": 3.36, "static_dielectric_constant": 8.85, "mean_born_charges_e": {"Al": 2.74, "B": 2.04, "La": 3.95, "N": -2.31, "O": -1.99, "Si": 3.18}}, "run_times": ["r²SCAN+rVV10 relaxation, perturbation theory with a field and Allen–Feldman sums in our DFT code (100 atoms): 433 s on 16 vCPUs (AMD EPYC)."]}